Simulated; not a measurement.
{"formula": "Sc3CoNi2", "space_group": "P4/mmm", "property": "magnetic moments under pressure", "method": {"name": "r²SCAN, from cells of slightly less and more volume with the shape and atoms relaxed, at 0 K", "program": "dft", "known_error": "In our tests of r²SCAN on three strongly magnetic metals, the net moment's fall with pressure was within 12% of the measured one in two of them, but three times too small in YFe₂, and in 29 crystals whose d ln m/d ln V was 1 or more, another meta-GGA found no magnetic order in half, and typically differed by a factor of two in the rest."}, "notes": ["The remaining notes are on the crystal's structure and ground state.", "r²SCAN puts the magnetic metals Cr, Fe and Co too low in energy beside many of their compounds, so one that has been made can seem unstable, most of all where that element is among its competing phases.", "r²SCAN can give a metal moments that are too large, or that the real one lacks, and can choose the wrong order."], "values": {"log_moment_slope_with_log_volume": 2.06, "hydrostatic_bulk_modulus_GPa": 110}, "structure": {"cell": {"a": 3.166, "c": 9.345}, "sites": [["Sc", "1a", 0, 0, 0], ["Sc", "2g", 0, 0, 0.3345], ["Co", "1d", 0.5, 0.5, 0.5], ["Ni", "2h", 0.5, 0.5, 0.1633]], "relaxed_in": "r²SCAN", "starting_structure": "a calculated one from the Alexandria database"}, "ground_state": {"method": "r²SCAN", "program": "dft", "energy_above_hull_meV_per_atom": 4, "magnetic_order": "ferromagnetic"}, "notes_on_the_results": {"notes": ["With 2% less and more volume (steps of 0.02 in ln V), and the shape and atoms relaxed, in the same magnetic order, the pressure changes by +2.29 and −2.10 GPa, which is a bulk modulus of 110 GPa. Each 1% of volume changes a by 0.33% and c by 0.35%.", "The integral of the spin density's size, which is 0.45 μB per atom, changes by −4.03% when squeezed and by +4.21% when stretched, so d ln m/d ln V is 2.06. The net moment changes by −0.018 and +0.021 μB per formula unit."]}, "run_times": {"this_property": ["r²SCAN relaxation in a fixed cell, 5 runs (6 atoms, 968 k-points, spin-polarised): from 8 s to 15 s (both of those: 3 steps) on 16 vCPUs (AMD EPYC), summing to 54 s."]}}